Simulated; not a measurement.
{"formula": "FeRh6Pd", "space_group": "P4/mmm", "property": "orbital make-up of the electronic states", "method": {"name": "r²SCAN, with Löwdin's projections of the states", "program": "our DFT code", "known_error": "In our tests on 61 crystals, our DFT code and VASP agreed within 0.05 eV on a centre and 1 point on a share nine times in ten, but another choice of orbitals often changes a share by 10 to 60% of itself, and typically moves a centre by 0.1 eV, or by 0.3 for an early metal's d and 0.7 for a metal's p."}, "notes": ["Our DFT code projects the states on free atoms' orbitals, made orthogonal by Löwdin's method, and our own script averages over energy, so counts and shares are approximate.", "A shell's centre is the mean energy of the middle 80% of its filled states, over all its element's atoms, and its marks are the means around their 10% and 90% points. Its count includes its share of the bonds, so a formally empty shell has one too.", "Energies are from the Fermi level, and states are counted down to −12 eV. A shell may have gaps between its marks, so its centre is a mean and needn't be a level. Weight in a distant band can pull a mark far out, and the centre too.", "Densities of states are of both spins, and are converged to about 5%, except beside narrow peaks and in dips. Those at the Fermi level are averaged over about 0.1 eV, so beside a steep edge they take in its tail.", "The rest of the states lies in shells that aren't named, such as most elements' outer s, or in no orbital, as between the atoms. Most metals' empty p shells aren't projected on, so their neighbours' counts and shares take in part of that weight.", "The remaining notes are on the crystal's structure and ground state.", "r²SCAN puts the magnetic metals Cr, Fe and Co too low in energy beside many of their compounds, so one that has been made can seem unstable, most of all where that element is among its competing phases.", "r²SCAN can give a metal moments that are too large, or that the real one lacks, and can choose the wrong order."], "structure": {"cell": {"a": 3.8, "c": 7.622}, "sites": [["Fe", "1a", 0, 0, 0], ["Rh", "1c", 0.5, 0.5, 0], ["Rh", "1d", 0.5, 0.5, 0.5], ["Rh", "4i", 0, 0.5, 0.2435], ["Pd", "1b", 0, 0, 0.5]], "relaxed_in": "r²SCAN", "starting_structure": "a calculated one from the Alexandria database"}, "values": {"filled_shells": {"Fe 3d": {"electrons_per_atom": 6.4, "centre_eV": -3.55, "lower_mark_eV": -5.4, "upper_mark_eV": -0.9}, "Rh 4d": {"electrons_per_atom": 8.2, "centre_eV": -2.79, "lower_mark_eV": -5.2, "upper_mark_eV": -0.5}, "Pd 4d": {"electrons_per_atom": 9.1, "centre_eV": -3.41, "lower_mark_eV": -5.4, "upper_mark_eV": -0.9}}, "states_at_the_fermi_level_per_eV_per_atom": 1.3, "mean_states_per_eV_per_atom_in_ranges_from_the_fermi_level": {"−1.5 to 0 eV": 1.45, "−0.3 to 0 eV": 1.46, "0 to 0.3 eV": 1.03, "0 to 1.5 eV": 0.95}, "shares_at_the_fermi_level_percent": {"Rh 4d": 79, "Pd 4d": 12, "Fe 3d": 4, "the rest": 5}, "states_at_the_fermi_level_per_eV_per_atom_of_its_element": {"Fe 3d": 0.42, "Rh 4d": 1.36, "Pd 4d": 1.21}}, "ground_state": {"method": "r²SCAN", "program": "our DFT code", "energy_above_hull_meV_per_atom": 63, "magnetic_order": "antiferromagnetic"}, "notes_on_the_results": {"notes": ["Within 1.5 eV of the Fermi level the density of states, per eV and atom and averaged over about 0.1 eV, is highest (1.59) at −0.90 eV. Within 1.5 eV of the Fermi level it is lowest (0.83) at +1.15 eV."]}, "run_times": {"this_property": ["Our DFT code, r²SCAN single point with density of states (16 atoms, 243 k-points, 1,445-point k-mesh for the density of states, spin-polarised): 60 s on 16 vCPUs (AMD EPYC)."]}}